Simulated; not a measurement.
{"formula": "Sr2Rh4Bi3Sb", "space_group": "P-4m2", "property": "relaxed structure and formation energy", "method": {"name": "r²SCAN", "program": "dft", "known_error": "On compounds other than oxides and halides in our tests, it missed measured formation enthalpies by 0.06 eV per atom and volumes by 1.6% on average. Its competing phases and elements may have used any of our builds. Put on one zero, their energies agreed within 0.13 meV per atom in nine of ten, but about one magnetic run in fifty ended in another state."}, "notes": ["A learned potential took the relaxation's first steps, and DFT finished it. No distortion of lower symmetry was looked for, except any that an order of spins or orbitals brings, so the crystal may be unstable against one.", "The values with spin–orbit coupling rest on a further run, with no atom moved and the spins started along c. All the others leave it out. In our tests on four compounds of Pb, formation energies lay 0.12 eV per atom below measured enthalpies on average without the coupling, and 0.03 below with it.", "The hull is built from a list of measured and predicted phases of these elements, in the same method. Most of those were relaxed by a learned potential and then loosely by DFT, which in a few left the potential's cell as it was.", "In our tests the cohesive energies of 22 transition metals missed by 0.4 eV per atom on average, and a compound carries its elements' errors in proportion.", "Without spin–orbit coupling, which lowers free atoms of Tl, Pb, Bi and Po, the cohesive energy is too high.", "The states at the Fermi level are averaged over about 0.1 eV.", "A label such as Rh1 counts that element's sites, in the structure's order.", "Our list of phases has no other structure of this formula, so none was compared.", "The magnetic orders were compared without spin–orbit coupling, which is strong on Rh, and can change which is lowest."], "caution": "Some of these results are doubtful; see the notes after them.", "structure": {"cell": {"a": 4.692, "c": 10.743}, "sites": [["Sr", "2g", 0, 0.5, 0.2491], ["Rh", "1a", 0, 0, 0], ["Rh", "1b", 0.5, 0.5, 0], ["Rh", "2g", 0, 0.5, 0.6197], ["Bi", "1c", 0.5, 0.5, 0.5], ["Bi", "2g", 0, 0.5, 0.8711], ["Sb", "1d", 0, 0, 0.5]], "relaxed_in": "r²SCAN", "before_relaxation": {"source": "a calculated one from the Alexandria database", "space_group": "P-4m2", "cell": {"a": 4.707, "c": 10.917}, "sites": [["Sr", "2g", 0, 0.5, 0.2493], ["Rh", "1a", 0, 0, 0], ["Rh", "1b", 0.5, 0.5, 0], ["Rh", "2g", 0, 0.5, 0.6224], ["Bi", "1c", 0.5, 0.5, 0.5], ["Bi", "2g", 0, 0.5, 0.8711], ["Sb", "1d", 0, 0, 0.5]]}}, "values": {"formation_energy_eV_per_atom": -0.54, "energy_above_hull_meV_per_atom": 34, "cohesive_energy_eV_per_atom": 4.01, "band_gap_eV": 0.0, "states_at_fermi_level_per_eV_per_atom": 0.53, "unenhanced_sommerfeld_coefficient_mJ_per_K2_per_mol_of_atoms": 1.24, "density_g_per_cm3": 9.38, "volume_Å3_per_atom": 23.65, "magnetic_order": "antiferromagnetic", "kind_of_order_is_decided_in_this_method": false, "net_moment_μB_per_formula_unit": 0.0, "formation_energy_with_spin_orbit_eV_per_atom": -0.496, "band_gap_with_spin_orbit_eV": 0.0, "states_at_fermi_level_with_spin_orbit_per_eV_per_atom": 0.54, "dimensions_of_bonding": 3, "is_polar": false, "nearest_neighbours_Å": {"Rh–Bi": 2.68, "Rh–Sb": 2.68, "Sr–Rh": 3.56}, "neighbours": {"Sr": "8 Rh (4 at 3.56 and 4 at 3.60 Å), 6 Bi (4 at 3.56 and 2 at 3.57 Å) and 2 Sb at 3.57 Å [1 more Bi at 4.06 Å]", "Rh1 and Rh2": "4 Bi at 2.72 Å, 4 Rh at 3.32 Å and 4 Sr at 3.56 Å", "Rh3": "3 Bi (2 at 2.68 and 1 at 2.70 Å), 2 Sb at 2.68 Å and 4 Sr at 3.60 Å", "Bi1": "4 Rh at 2.68 Å, 4 Sb at 3.32 Å and 4 Sr at 3.57 Å", "Bi2": "5 Rh (1 at 2.70 and 4 at 2.72 Å) and 4 Sr at 3.56 Å [1 more Sr at 4.06 Å]", "Sb": "4 Rh at 2.68 Å, 4 Bi at 3.32 Å and 4 Sr at 3.57 Å"}, "lowest_mixture_of_other_formulas": [{"formula": "RhBi", "space_group": "P6_3/mmc", "share_of_atoms": 0.343, "formation_energy_eV_per_atom": -0.192, "structure_is_from": "the Materials Project"}, {"formula": "Sr4Bi3", "space_group": "Pbam", "share_of_atoms": 0.3, "formation_energy_eV_per_atom": -1.114, "structure_is_by_analogy": true}, {"formula": "Sr2Rh12Sb7", "space_group": "P-6", "share_of_atoms": 0.3, "formation_energy_eV_per_atom": -0.578, "structure_is_from": "Alexandria"}, {"formula": "Rh", "share_of_atoms": 0.057}], "energy_above_that_mixture_meV_per_atom": 34}, "notes_on_the_results": {"notes": ["The formation energy is relative to fcc Sr (ferromagnetic in r²SCAN, unlike the real metal; the moments lower that metal by about 8 meV per Sr atom), fcc Rh, rhombohedral Bi and rhombohedral Sb.", "The Sr₄Bi₃ in the mixture lies 25 meV per atom below a measured form, which is in space group I-43d (COD 4344124).", "The magnetic order is undecided, since the lowest states are too close to rank with confidence. DFT often gives a metal weak moments that the real one lacks, so this one's may not be real."]}, "run_times": {"relaxation_and_ground_state": ["The learned potential PET-MAD, first guess at the structure, which DFT may not use (10 atoms): 11 s on 4 vCPUs (AMD EPYC).", "r²SCAN single point, 6 runs: from 12 s (10 atoms, 128 k-points, light settings) to 83 s (20 atoms, 64 k-points, spin-polarised, light settings) on 4 vCPUs (AMD EPYC), summing to 3.5 min.", "r²SCAN single point, 7 runs (spin-polarised): from 16 s (10 atoms, 512 k-points) to 72 s (40 atoms, 32 k-points, light settings) on 16 vCPUs (AMD EPYC), summing to 4.4 min.", "r²SCAN relaxation, 3 runs (spin-polarised, 5 steps): from 21 s (10 atoms, 192 k-points) to 69 s (20 atoms, 256 k-points) on 16 vCPUs (AMD EPYC), summing to 2.2 min.", "r²SCAN single point (10 atoms, 128 k-points, spin-polarised, light settings): 90 s on 4 vCPUs (AMD EPYC).", "r²SCAN single point, 2 runs (20 atoms, 64 k-points, spin-polarised, light settings): 70 to 80 s each on 16 vCPUs (AMD EPYC).", "r²SCAN single point with band energies (20 atoms, 256 k-points, bands at 75 k-points, spin-polarised): 1.9 min on 16 vCPUs (AMD EPYC).", "r²SCAN single point with density of states (20 atoms, 36 k-points, 288-point k-mesh for the density of states, spin-polarised): 34 s on 16 vCPUs (AMD EPYC).", "r²SCAN+SOC single point with density of states (20 atoms, 36 k-points, 288-point k-mesh for the density of states): 99 s on 16 vCPUs (AMD EPYC).", "Together these used 3.9 vCPU-hours."]}}